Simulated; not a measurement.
{"formula": "CoPtAl2", "space_group": "P4/mmm", "property": "plasma frequency and Fermi velocity", "method": {"name": "r²SCAN", "program": "The DFT code and BoltzTraP2 26.3.1", "known_error": "In our tests on 28 metals, its plasma frequencies missed the measured ones by 13% in the median and were mostly too high, most of all in the magnets Fe and FeSn, at 1.7 and 2.6 times the measured."}, "notes": ["BoltzTraP2 interpolated the bands from 616 irreducible k-points. The sums over the Fermi surface are at 300 K, without spin–orbit coupling. The plasma frequency is Drude's, unscreened. All electrons are taken to have one mean free path λ, which isn't calculated. Correlations that make electrons heavier are left out.", "These are the figures of the magnetic order that is given, and can change much with that order.", "The remaining notes are on the crystal's structure and ground state.", "r²SCAN puts the magnetic metals Cr, Fe and Co too low in energy beside many of their compounds, so one that has been made can seem unstable, most of all where that element is among its competing phases.", "r²SCAN can give a metal moments that are too large, or that the real one lacks, and can choose the wrong order."], "values": {"plasma_frequency_eV": 6.21, "rms_fermi_velocity_1e5_m_per_s": 8.47, "resistivity_times_mean_free_path_1e-16_ohm_m2": 11.1, "lowest_plasma_frequency_eV": 5.42, "highest_plasma_frequency_eV": 6.57, "resistivity_times_mean_free_path_along_best_axis_1e-16_ohm_m2": 9.9, "resistivity_times_mean_free_path_along_worst_axis_1e-16_ohm_m2": 14.6, "spin_polarisation_of_current_percent": 40}, "structure": {"cell": {"a": 2.966, "c": 5.887}, "sites": [["Co", "1a", 0, 0, 0], ["Pt", "1b", 0, 0, 0.5], ["Al", "2h", 0.5, 0.5, 0.2272]], "relaxed_in": "r²SCAN", "starting_structure": "a calculated one from the Alexandria database"}, "ground_state": {"method": "r²SCAN", "program": "dft", "energy_above_hull_meV_per_atom": 36, "magnetic_order": "ferromagnetic"}, "notes_on_the_results": {"notes": ["The plasma frequency is 6.57 eV in the ab plane and 5.42 along c, with a root mean square of 6.21.", "The resistivity times λ is 9.90 × 10⁻¹⁶ Ω m² in the ab plane and 14.6 along c, with a harmonic mean of 11.1.", "The mean plasma frequency is 5.20 eV for the majority spin and 3.40 eV for the minority spin, which add in squares. In these sums the two spins have 0.16 and 0.10 states per eV and atom, with root-mean-square velocities of 9.06 and 7.44 × 10⁵ m/s. With one relaxation time, the current's spin polarisation is 40%, in favour of the majority spin.", "The remaining notes are on the crystal's structure and ground state.", "The crystal's relaxation began in space group Pmmm with 4 atoms in the primitive cell, and ended within 0.03 Å of the higher symmetry of space group P4/mmm."]}, "run_times": {"this_property": ["r²SCAN single point with band energies, 3 runs (4 atoms, 3,840 k-points, spin-polarised): from 14 s (bands at 320 k-points) to 21 s (bands at 616 k-points) on 16 vCPUs (Intel Xeon), summing to 51 s.", "BoltzTraP2, band interpolation and Boltzmann transport, 2 runs (4 atoms, 6 bands): 12 s (245 irreducible k-points) and 13 s (616 irreducible k-points) on 4 vCPUs (AMD EPYC).", "Together these used 15 vCPU-minutes."]}}